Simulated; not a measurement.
{"formula": "K3TmV2O8", "space_group": "P-3m1", "property": "band gap", "method": {"name": "HSE06, without phonons or spin–orbit coupling", "program": "our DFT code"}, "notes": ["Real 4f levels can lie within the gap, and absorb light below it.", "The remaining notes are on the crystal's structure and ground state.", "Tm is calculated as trivalent, with its 4f electrons held in the core, so their moment and levels are left out. Its PAW file is pslibrary's, regenerated with an added f projector that was set by agreement with VASP.", "Tm's empty 4f level may really lie below the conduction band, and narrow the gap."], "values": {"band_gap_eV": 4.98, "gap_type": "indirect", "valence_top_at": "M", "conduction_bottom_at": "Γ", "least_direct_gap_eV": 5.09, "least_direct_gap_at": "Γ"}, "structure": {"cell": {"a": 5.872, "c": 7.491}, "sites": [["K", "1a", 0, 0, 0], ["K", "2d", "1/3", "2/3", 0.3179], ["Tm", "1b", 0, 0, 0.5], ["V", "2d", "1/3", "2/3", 0.7579], ["O", "2d", "1/3", "2/3", 0.9774], ["O", "6i", 0.1738, 0.8262, 0.6758]], "relaxed_in": "r²SCAN", "starting_structure": "a measured one from the Crystallography Open Database"}, "ground_state": {"method": "r²SCAN", "program": "our DFT code", "energy_above_hull_meV_per_atom": 0, "band_gap_eV": 3.79, "magnetic_order_without_4f_moments": "none"}, "notes_on_the_results": {"on_the_method": {"known_error": "In our tests on 35 oxides of early transition metals to which it gave over 4 eV, HSE06's gap was always wider than the measured one, mostly an edge of absorption, by 1.0 eV on average."}}, "run_times": {"this_property": ["Our DFT code, HSE06 single point with band energies (14 atoms, 36 k-points, bands at 4 k-points): 1.8 min on 16 vCPUs (AMD EPYC)."]}}